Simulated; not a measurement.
{"formula": "Rb2CdPb", "space_group": "Cmcm", "property": "band gap under pressure", "method": {"name": "r²SCAN, from cells of slightly less and more volume with the shape and atoms relaxed, at 0 K", "program": "dft", "known_error": "In our tests of r²SCAN on nine mostly stiff crystals without moments, the gap's dE/d ln V was on average 1.0 eV from the measured one and its dE/dP 7 meV per GPa, though a soft crystal's error per GPa can be many times that."}, "notes": ["The slopes leave out spin–orbit coupling, which can change them.", "The remaining notes are on the crystal's structure and ground state.", "Without spin–orbit coupling, the gap in r²SCAN of a compound of Pb, Bi or Po can be far wider than the real one, as it is in PbTe and Bi₂Te₃."], "caution": "Some of these results are doubtful; see the notes after them.", "structure": {"cell": {"a": 11.534, "b": 8.799, "c": 6.793}, "sites": [["Rb", "8g", 0.171, 0.3527, 0.25], ["Cd", "4a", 0, 0, 0], ["Pb", "4c", 0, 0.7397, 0.25]], "relaxed_in": "r²SCAN", "starting_structure": "a calculated one, made by putting other elements into a structure from the Materials Project or the Crystallography Open Database and relaxing it with the learned potential PET-OMat"}, "values": {"gap_slope_with_pressure_meV_per_GPa": -50.1, "gap_slope_with_log_volume_eV": 0.62, "least_direct_gap_slope_with_log_volume_eV": 1.05, "hydrostatic_bulk_modulus_GPa": 12.4}, "ground_state": {"method": "r²SCAN", "program": "dft", "energy_above_hull_meV_per_atom": 0, "band_gap_eV": 0.3, "band_gap_with_spin_orbit_eV": 0.34, "magnetic_order": "none"}, "notes_on_the_results": {"notes": ["With 1% less and more volume (steps of 0.01 in ln V), and the shape and atoms relaxed, the pressure changes by +0.13 and −0.12 GPa, which is a bulk modulus of 12.4 GPa. Each 1% of volume changes a by 0.36%, b by 0.23% and c by 0.41%.", "The r²SCAN gap changes by −6 meV when squeezed and by +6 meV when stretched, so dE/d ln V is 0.62 eV and dE/dP is −50.1 meV per GPa.", "The least direct gap changes by −11 meV when squeezed and by +10 meV when stretched, so its dE/d ln V is 1.05 eV and its dE/dP is −84.9 meV per GPa.", "A slope of under 1 eV in the volume is within the method's error, so even its sign is unsure."]}, "run_times": {"this_property": ["r²SCAN relaxation in a fixed cell, 6 runs (8 atoms, 144 k-points): from 7 s (1 step) to 14 s (3 steps) on 16 vCPUs (Intel Xeon), summing to 61 s.", "r²SCAN single point with band energies, 3 runs (8 atoms, 72 k-points): from 19 s (bands at 39 k-points) to 22 s (bands at 52 k-points) on 4 vCPUs (Intel Xeon), summing to 60 s.", "Together these used 20 vCPU-minutes."]}}